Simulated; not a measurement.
{"formula": "Cr2Ni6Ru", "space_group": "C2/m", "property": "electric field gradients and quadrupole couplings", "method": {"name": "r²SCAN", "program": "our DFT code", "known_error": "In our tests on 74 crystals, none a known magnet or with a U, 83 quadrupole couplings lay typically 10% from the measured ones, but small ones can be far off, and in four salts with nearly degenerate d orbitals Fe's Mössbauer splittings were mostly 1.6 to 3 times too large."}, "notes": ["The gradients are for atoms at rest. Vzz is the tensor's principal value of largest size. A coupling is the size of eQVzz/h, for the isotope's tabulated quadrupole moment Q (Stone, IAEA, INDC(NDS)-0833, 2021). A site's number counts its element's sites in the structure's order.", "The gradients are those of the magnetic state, whose order, uneven filling of the orbitals or slight distortion can give a site a gradient or an asymmetry that the structure's symmetry forbids. Where it makes a site's atoms differ, the largest is given. An NQR line leaves out the hyperfine field of that order, which would split it.", "The remaining notes are on the crystal's structure and ground state.", "r²SCAN puts the magnetic metals Cr, Fe and Co too low in energy beside many of their compounds, so one that has been made can seem unstable, most of all where that element is among its competing phases.", "r²SCAN can give a metal moments that are too large, or that the real one lacks, and can choose the wrong order."], "caution": "Some of these results are doubtful; see the notes after them.", "structure": {"cell": {"a": 10.78, "b": 3.553, "c": 5.639, "beta": 108.65}, "sites": [["Cr", "4i", 0.4436, 0, 0.6699], ["Ni", "4i", 0.1146, 0, 0.6682], ["Ni", "4i", 0.2252, 0, 0.3334], ["Ni", "4i", 0.3286, 0, 0.9989], ["Ru", "2a", 0, 0, 0]], "relaxed_in": "r²SCAN", "starting_structure": "a calculated one from the Alexandria database"}, "values": {"sites": {"Cr": {"Vzz_1e21_V_per_m2": -0.89, "asymmetry": 0.39, "Vzz_axis": "along its bonds to Cr and Ni", "isotope": "53Cr", "quadrupole_coupling_size_MHz": 3.24, "highest_NQR_line_MHz": 1.66}, "Ni1": {"Vzz_1e21_V_per_m2": -1.15, "asymmetry": 0.33, "isotope": "61Ni", "quadrupole_coupling_size_MHz": 4.51, "highest_NQR_line_MHz": 2.3}, "Ni2": {"Vzz_1e21_V_per_m2": -1.5, "asymmetry": 0.1, "isotope": "61Ni", "quadrupole_coupling_size_MHz": 5.89, "highest_NQR_line_MHz": 2.95}, "Ni3": {"Vzz_1e21_V_per_m2": 1.6, "asymmetry": 0.67, "isotope": "61Ni", "quadrupole_coupling_size_MHz": 6.28, "highest_NQR_line_MHz": 3.37}, "Ru": {"Vzz_1e21_V_per_m2": -5.09, "asymmetry": 0.34, "isotope": "101Ru", "quadrupole_coupling_size_MHz": 56.6, "highest_NQR_line_MHz": 16.6}}}, "ground_state": {"method": "r²SCAN", "program": "our DFT code", "energy_above_hull_meV_per_atom": 53, "magnetic_order": "antiferromagnetic"}, "notes_on_the_results": {"notes": ["By Löwdin's projections, Cr's d orbitals hold 5.09 electrons, and dxy + dx²−y² − (dxz + dyz)/2 − dz² is −0.08, with z along the axis of Vzz. These counts move charge from anions to cations, so they compare only between sites with like neighbours, and to about 0.03 electron. A positive imbalance makes Vzz more positive, but uneven p orbitals, which aren't counted, often outweigh it.", "The gradient at Ni1, Ni2 and Ni3 is less sure than the known error says. In our repeats of gradients over 0.3 × 10²¹ V/m² that passed our other checks, our DFT code's and VASP's sizes differed by over a quarter at 17 of 48 sites of Ni and 12 of 44 of Ir, against 4% of all others.", "At Ni1, Ni2, Ni3 and Ru, a coarser mesh of k-points may change the gradient by up to a quarter, or by 0.04 × 10²¹ V/m² where it is small.", "The remaining notes are on the crystal's structure and ground state.", "The ground state leaves out spin–orbit coupling, which is strong on Ru, and can change or remove the moments, and with them the order and any gap."]}, "run_times": {"this_property": ["Our DFT code, r²SCAN single point with electric field gradients, 2 runs (18 atoms, spin-polarised): 2.6 min (540 k-points) and 4.9 min (972 k-points) on 16 vCPUs (AMD EPYC).", "Our DFT code, r²SCAN single point (18 atoms, 540 k-points, spin-polarised): 3.5 min on 16 vCPUs (AMD EPYC).", "Together these used 2.9 vCPU-hours."]}}